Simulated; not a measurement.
{"formula": "CsRb2SbSe4", "space_group": "I-4", "property": "spin–orbit splittings at the band edges", "method": {"name": "r²SCAN with spin–orbit coupling", "program": "dft", "known_error": "In our tests on 11 semiconductors with no atom heavier than tellurium, r²SCAN's split-off energies were typically 5% under the measured ones (in Carrier and Wei, arXiv:cond-mat/0403409), while its gaps are usually too narrow, and its spin splittings have had only one test against measurement (Sakano et al., arXiv:1205.3005)."}, "notes": ["The bands, and so the gap, were made self-consistent with spin–orbit coupling, with no atom moved.", "Coordinates of k are in the reciprocal axes of the conventional cell.", "The remaining notes are on the crystal's structure and ground state.", "The gap in r²SCAN+rVV10 is typically 20 to 30% too narrow, by our tests."], "structure": {"cell": {"a": 8.912, "c": 8.427}, "sites": [["Cs", "2a", 0, 0, 0], ["Rb", "2b", 0, 0, 0.5], ["Rb", "2c", 0, 0.5, 0.25], ["Sb", "2d", 0, 0.5, 0.75], ["Se", "8g", 0.1551, 0.3281, 0.586]], "relaxed_in": "r²SCAN+rVV10", "starting_structure": "a calculated one from the Alexandria database"}, "values": {"r²SCAN_gap_without_the_coupling_eV": 2.01, "r²SCAN_gap_with_the_coupling_eV": 1.96, "valence_top_at": "zone-boundary point k = (1, 0, 0)", "conduction_bottom_at": "zone-boundary point k = (1, 0, 0)", "valence_spin_splitting_meV": 3, "valence_spin_splitting_coefficient_α_eV_Å": 0.07, "conduction_spin_splitting_meV": 0, "conduction_spin_splitting_coefficient_α_eV_Å": "under 0.05"}, "ground_state": {"method": "r²SCAN+rVV10", "program": "dft", "energy_above_hull_meV_per_atom": 106, "magnetic_order": "none"}, "notes_on_the_results": {"notes": ["Without the coupling, the valence edge at the zone-boundary point k = (1, 0, 0) has three levels within 360 meV. With it, the second pair of levels there lies 103 meV lower than the first, and the third 442 meV lower. The closest fit to one threefold level has a split-off energy of 182 meV. That doesn't count as a value, since levels so far apart may be unrelated, and fit by chance.", "Without the coupling, the conduction edge isn't a threefold level that lies clear of the other bands, so it gets no split-off energy.", "Spins at the valence edge: the band's two branches lie 3.0 meV apart. The edge lies 0.021 Å⁻¹ from the zone-boundary point k = (1, 0, 0), where time reversal makes them meet, and under 1 meV higher than the band there. Near that point they part by 2αk, with a linear coefficient α of 0.07 eV Å across [0 0 1] and next to nothing along it. The two branches carry next to no spin.", "Spins at the conduction edge: the band's two branches lie within 1 meV of each other. Near the zone-boundary point k = (1, 0, 0) they have no splitting that is linear in k, or one with a coefficient under 0.05 eV Å. The fit gives about 0.026, which is too small to be resolved here."]}, "run_times": {"this_property": ["r²SCAN single point, 2 runs (8 atoms): 9 s (3×3×3 k-mesh) and 18 s (108 k-points) on 4 vCPUs (Intel Xeon).", "r²SCAN single point with band energies, 2 runs (8 atoms, 3×3×3 k-mesh): 10 s (bands at 8 k-points) and 23 s (bands at 44 k-points) on 4 vCPUs (Intel Xeon).", "r²SCAN+SOC single point with band energies (8 atoms, 3×3×3 k-mesh, with a search for the band edges over many further k-points): 31 s on 16 vCPUs (Intel Xeon).", "Together these used 12 vCPU-minutes."]}}